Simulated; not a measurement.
{"formula": "Ta2WRh", "space_group": "P4/mmm", "property": "Bader charges", "method": {"name": "r²SCAN, with Bader's analysis of the density", "program": "our DFT code", "known_error": "In our tests on over 100 crystals, our DFT code's and VASP's mean charges of an element differed by 0.01 e in the median, and by about 0.3 e at most, in perchlorates, where our DFT code's match a calculation with all the electrons."}, "notes": ["A Bader charge is not an oxidation state: in a salt it's usually smaller, and in an alloy it also counts how the atoms share the space.", "Our own script averages the atoms' charges, and gives any maximum of the density on a bond between two like atoms of a non-metal or metalloid to those atoms.", "Electrons between the atoms, as in an electride, count as an atom's unless the density has a maximum there.", "The values leave out spin–orbit coupling."], "values": {"mean_charges_e": {"Ta": 1.01, "W": -0.7, "Rh": -1.33}, "mean_basin_volumes_Å3": {"Ta": 14.1, "W": 18.6, "Rh": 18.5}}, "structure": {"cell": {"a": 4.471, "c": 3.267}, "sites": [["Ta", "2e", 0, 0.5, 0.5], ["W", "1a", 0, 0, 0], ["Rh", "1c", 0.5, 0.5, 0]], "relaxed_in": "r²SCAN", "starting_structure": "a calculated one from the Alexandria database"}, "ground_state": {"method": "r²SCAN", "program": "our DFT code", "energy_above_hull_meV_per_atom": 50, "magnetic_order": "none"}, "run_times": {"this_property": ["Our DFT code, r²SCAN single point with Bader charges (4 atoms, 3,146 k-points): 49 s on 4 vCPUs (Intel Xeon)."]}}